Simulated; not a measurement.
{"formula": "NbCuSi", "space_group": "I4/mmm", "property": "relaxed structure and formation energy", "method": {"name": "r²SCAN", "program": "dft", "known_error": "On alloys and other crystals with few anions or none in our tests, it missed measured formation enthalpies by 0.05 eV per atom and volumes by 1.5% on average. Its competing phases and elements may have used any of our builds. Put on one zero, their energies agreed within 0.13 meV per atom in nine of ten, but about one magnetic run in fifty ended in another state."}, "notes": ["A learned potential took the relaxation's first steps, and DFT finished it. No distortion of lower symmetry was looked for, except any that an order of spins or orbitals brings, so the crystal may be unstable against one.", "The hull is built from a list of measured and predicted phases of these elements, in the same method. Most of those were relaxed by a learned potential and then loosely by DFT, which in a few left the potential's cell as it was.", "In our tests the cohesive energies of 22 transition metals missed by 0.4 eV per atom on average, and a compound carries its elements' errors in proportion.", "The states at the Fermi level are averaged over about 0.1 eV.", "The formation energy is relative to bcc Nb, fcc Cu and diamond Si."], "structure": {"cell": {"a": 3.579, "c": 13.073}, "sites": [["Nb", "4e", 0, 0, 0.1776], ["Cu", "4c", 0, 0.5, 0], ["Si", "4e", 0, 0, 0.3768]], "relaxed_in": "r²SCAN", "before_relaxation": {"source": "a calculated one from the Alexandria database", "space_group": "I4/mmm", "cell": {"a": 3.605, "c": 13.176}, "sites": [["Nb", "4e", 0, 0, 0.177], ["Cu", "4c", 0, 0.5, 0], ["Si", "4e", 0, 0, 0.3754]]}}, "values": {"formation_energy_eV_per_atom": -0.506, "energy_above_hull_meV_per_atom": 20, "cohesive_energy_eV_per_atom": 5.5, "band_gap_eV": 0.0, "states_at_fermi_level_per_eV_per_atom": 0.2, "unenhanced_sommerfeld_coefficient_mJ_per_K2_per_mol_of_atoms": 0.47, "density_g_per_cm3": 7.32, "volume_Å3_per_atom": 13.95, "magnetic_order": "none", "dimensions_of_bonding": 3, "is_polar": false, "nearest_neighbours_Å": {"Cu–Si": 2.41, "Nb–Si": 2.6}, "neighbours": {"Nb": "5 Si (1 at 2.60 and 4 at 2.63 Å), 4 Cu at 2.93 Å and 4 Nb at 3.16 Å", "Cu": "4 Si at 2.41 Å, 4 Cu at 2.53 Å and 4 Nb at 2.93 Å [cuboctahedron]", "Si": "4 Cu at 2.41 Å and 5 Nb (1 at 2.60 and 4 at 2.63 Å)"}, "shortest_distances_of_other_pairs_Å": {"Si–Si": 3.22}, "lowest_mixture_of_other_formulas": [{"formula": "Nb5Cu4Si4", "space_group": "I4/m", "share_of_atoms": 0.754, "formation_energy_eV_per_atom": -0.544, "structure_is_from": "the Materials Project"}, {"formula": "NbCuSi2", "space_group": "P4/nmm", "share_of_atoms": 0.174, "formation_energy_eV_per_atom": -0.454, "structure_is_from": "Alexandria"}, {"formula": "Cu4Si", "space_group": "P2_13", "share_of_atoms": 0.072, "formation_energy_eV_per_atom": -0.081, "structure_is_from": "our own calculations"}], "energy_above_that_mixture_meV_per_atom": -11}, "notes_on_the_results": {"notes": ["The crystal lies 20 meV per atom above another structure of this formula, one from OQMD in space group P4/nmm. That structure has a formation energy of −0.526 eV per atom and 13.9 Å³ per atom, and is listed with 6 atoms in its primitive cell. On its own mesh of k-points, that structure's gap is zero in r²SCAN.", "No lower state came from starting with parallel spins.", "Its electrons could fill whole bands, but these overlap the next by at least 0.74 eV."]}, "run_times": {"relaxation_and_ground_state": ["The learned potential PET-MAD, first guess at the structure, which DFT may not use (6 atoms): 10 s on 4 vCPUs (Intel Xeon).", "r²SCAN single point, 5 runs (6 atoms): from 8 s (400 k-points, light settings) to 10 s (1,125 k-points) on 4 vCPUs (AMD EPYC), summing to 46 s.", "r²SCAN relaxation (6 atoms, 512 k-points, 5 steps): 13 s on 4 vCPUs (AMD EPYC).", "r²SCAN single point with band energies (6 atoms, 512 k-points, bands at 255 k-points): 15 s on 4 vCPUs (AMD EPYC).", "Together these used 5.6 vCPU-minutes."]}}